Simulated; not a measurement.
{"formula": "C5H7CdCl2NO2", "space_group": "P2_12_12_1", "property": "orbital make-up of the electronic states", "method": {"name": "r²SCAN+rVV10, with Löwdin's projections of the states", "program": "our DFT code", "known_error": "In our tests on 61 crystals, our DFT code and VASP agreed within 0.05 eV on a centre and 1 point on a share nine times in ten, but another choice of orbitals often changes a share by 10 to 60% of itself, and typically moves a centre by 0.1 eV, or by 0.3 for an early metal's d and 0.7 for a metal's p."}, "notes": ["Our DFT code projects the states on free atoms' orbitals, made orthogonal by Löwdin's method, and our own script averages over energy, so counts and shares are approximate.", "A shell's centre is the mean energy of the middle 80% of its filled states, over all its element's atoms, and its marks are the means around their 10% and 90% points. Its count includes its share of the bonds, so a formally empty shell has one too.", "In our tests against measurement (in arXiv:1505.05245 and arXiv:2007.11150), r²SCAN put the d states of Zn and Cd 1.6 to 3.2 eV too high.", "Energies are from the valence-band top, and states are counted down to −12 eV, or −17 for Cd 4d. A shell may have gaps between its marks, so its centre is a mean and needn't be a level. Weight in a distant band can pull a mark far out, and the centre too.", "The shares of the highest filled and the lowest empty state are means over any states that are degenerate with them. Those within 0.3 eV can differ, since a flatter band nearby can outweigh that state.", "The rest of the states lies in shells that aren't named, such as most elements' outer s, or in no orbital, as between the atoms. Most metals' empty p shells aren't projected on, so their neighbours' counts and shares take in part of that weight.", "The remaining notes are on the crystal's structure and ground state.", "The gap in r²SCAN+rVV10 is typically 20 to 30% too narrow, by our tests."], "caution": "Some of these results are doubtful; see the notes after them.", "values": {"filled_shells": {"N 2p": {"electrons_per_atom": 2.6, "centre_eV": -6.79, "lower_mark_eV": -11.3, "upper_mark_eV": -2.2}, "H 1s": {"electrons_per_atom": 0.6, "centre_eV": -5.97, "lower_mark_eV": -9.7, "upper_mark_eV": -3.5}, "Cd 4d": {"electrons_per_atom": 10.0, "centre_eV": -6.25, "lower_mark_eV": -6.7, "upper_mark_eV": -5.3}, "C 2p": {"electrons_per_atom": 2.9, "centre_eV": -4.84, "lower_mark_eV": -9.7, "upper_mark_eV": -1.0}, "O 2p": {"electrons_per_atom": 4.8, "centre_eV": -3.42, "lower_mark_eV": -7.6, "upper_mark_eV": -0.6}, "Cl 3p": {"electrons_per_atom": 5.7, "centre_eV": -1.18, "lower_mark_eV": -2.9, "upper_mark_eV": -0.3}}, "shares_within_0.3_eV_of_the_valence_band_top_percent": {"Cl 3p": 48, "O 2p": 25, "C 2p": 17, "Cd 4d": 4, "N 2p": 4, "the rest": 1}, "shares_within_0.3_eV_of_the_conduction_band_bottom_percent": {"C 2p": 66, "N 2p": 21, "O 2p": 5, "Cl 3p": 1, "H 1s": 1, "the rest": 6}, "shares_of_the_highest_filled_state_percent": {"Cl 3p": 85, "Cd 4d": 7, "O 2p": 5, "C 2p": 2}, "shares_of_the_lowest_empty_state_percent": {"C 2p": 64, "N 2p": 21, "O 2p": 5, "Cl 3p": 1, "H 1s": 1, "the rest": 8}}, "structure": {"cell": {"a": 6.221, "b": 7.365, "c": 19.024}, "sites": [["N", "4a", 0.131, 0.0876, 0.3653], ["H", "4a", 0.0012, 0.715, 0.4547], ["H", "4a", 0.0362, 0.5588, 0.2583], ["H", "4a", 0.0622, 0.8274, 0.3325], ["H", "4a", 0.0523, 0.9313, 0.5555], ["H", "4a", 0.1328, 0.3831, 0.2923], ["H", "4a", 0.1523, 0.2519, 0.5286], ["H", "4a", 0.2021, 0.3438, 0.4018], ["Cd", "4a", 0.006, 0.4241, 0.7501], ["C", "4a", 0.0462, 0.8552, 0.4462], ["C", "4a", 0.0769, 0.9137, 0.378], ["C", "4a", 0.0731, 0.9755, 0.5016], ["C", "4a", 0.1298, 0.1542, 0.4867], ["C", "4a", 0.158, 0.2083, 0.4181], ["O", "4a", 0.1493, 0.5157, 0.2904], ["O", "4a", 0.1618, 0.1416, 0.2992], ["Cl", "4a", 0.0685, 0.6771, 0.6561], ["Cl", "4a", 0.1598, 0.1721, 0.6692]], "relaxed_in": "r²SCAN+rVV10", "starting_structure": "a measured one from the Crystallography Open Database"}, "ground_state": {"method": "r²SCAN+rVV10", "program": "our DFT code", "energy_above_hull_meV_per_atom": 251, "magnetic_order": "none"}, "notes_on_the_results": {"notes": ["What a shell has below the lowest energy that is counted, as in the 2s bands of N, O and F, is left out, so its count can be short. That limit may run through a band here, so the marks and centres of N 2p may depend on it."]}, "run_times": {"this_property": ["Our DFT code, r²SCAN+rVV10 single point with density of states (72 atoms, 48 k-points, 216-point k-mesh for the density of states): 4.3 min on 16 vCPUs (AMD EPYC)."]}}